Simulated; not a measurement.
{"step": "COOH* → CO* + OH*", "face": "ScSi(010)", "about": "Part of a network of reactions for the thermal atomic layer deposition of ScSi on itself. The slab was cut from the crystal at rev-vdW-DF2's lattice (a = 3.975, b = 9.870, c = 3.658 Å), and is 7.6 Å thick, with its lowest 50% of atoms held and Sc and Si outermost. In rev-vdW-DF2 it had the lowest surface energy of 26 endings of 9 low-index faces that aren't polar, each in its smallest cell, at chemical potentials midway between those of the film's equilibria with its two neighbouring solids. In rev-vdW-DF2's tests of this slab with Cl, CO and an adatom, a finer k-mesh than the energies' moved an energy of adsorption by up to 0.01 eV (0.6%), a wider cell (where the site was the same) by 0.007 eV (0.3%), and more held layers by 0.02 eV (1.1%), where the percentages are of those energies' mean size. Its low work function can bring the program's warning of density in the vacuum, but 7.5 Å more vacuum moved the energies of HN(CH₃)₂, CH₃ and Br by at most 0.001 eV (0.1% of their binding).", "method": "Plane-wave PAW DFT in our DFT code. rev-vdW-DF2 made the structures and vibrations, from starts that learned potentials proposed, and r²SCAN+rVV10, optB88-vdW and RPBE are single points on those structures. optB88-vdW is close kin to rev-vdW-DF2, so their agreement shows little, and RPBE has no dispersion, so it binds large fragments too weakly. A star marks what is adsorbed. Each fragment is alone in its cell on a clean face, where a film that grows is crowded and rough. Energies are electronic, with no zero-point energy unless they say so. The slab is Sc32Si32, with its lowest 32 atoms held, in a cell of 1.16 nm² by 25 Å, with a dipole correction. Its k-mesh is 2×2 shifted for structures and 3×3 for energies, which are extrapolated from a Gaussian smearing of 0.2 eV. Each energy had a search for lower electronic states. rev-vdW-DF2's also tested for a magnet, and the other methods have spin only where it found one. Wavenumbers are with the slab held still, so by the reduced mass the stretch of a bond to one of its atoms is too low, by up to about half where that atom is much the lighter. Reactants and products are each at their lowest found, and apart, from runs that aren't among those timed here. Atoms count as bonded within 1.22 times the sum of their covalent radii plus 0.1 Å, and hollows of different stacking aren't told apart.", "search": "The learned potential PET-MAD began 18 scans and 40 guesses with the bonds half made, and refined the lowest, which it also tried at 24 other places. Another learned potential climbed from 32 copies of the lowest tops. DFT tried 4 of the lowest paths, and a lower one may exist. Moves between sites and conformers are taken to be faster than the step. One calculator jumped between all these structures, which is the likely cause of any warning on its trajectory's energy.", "known_errors": ["Against 15 barriers of small molecules on Ru, Rh, Ir and NiAl, derived from measurements (three are those of functionals that match molecular beams, one of them RPBE), the mean absolute error was 0.41 eV (46% of the mean size) in rev-vdW-DF2, 0.50 (55%) in r²SCAN+rVV10, 0.35 (39%) in optB88-vdW and 0.16 (18%) in RPBE. On average rev-vdW-DF2 put the 7 from the gas 0.56 eV (77%) too low, the 5 splittings on the surface 0.29 eV (31%) too low and the 3 recombinations 0.28 eV (22%) too high. In rev-vdW-DF2, 29 differences between them of over 0.2 eV (0.87 on average) were 58% off, and 86% had the right sign. So rev-vdW-DF2 missed our pass mark (0.2 eV and 25%, with differences under 50% off and 85% right in sign). RPBE met it. Trends between faces are barely tested. No measured case had a halogen, a precursor or a large ligand, or was on Mo or a silicide.", "A random 162 steps were searched again on PET-MAD alone, about three times as hard and from another seed. In rev-vdW-DF2 its top was over 0.1 eV lower (about 14% of a typical barrier) in 24, and that much higher in 11. Only 10 of the lower ones were converged saddles that lead to the products, and those were at most 0.5 eV lower.", "As a test of the program alone, VASP made r²SCAN+rVV10 single points on the same structures for 1099 steps of smaller fragments without spin. Its barriers differed from our DFT code's by a mean 0.004 eV (0.6% of their mean size), and by at most 0.03."], "outcome": "The top is a saddle that was converged on DFT's forces, with a negative curvature along its mode. DFT relaxations from its two sides gave the structures before and after it. Those could stop at 0.05 eV/Å, so either may be a shelf and no true minimum. The saddle's mode hardly changes the reacting C–O distance, so it's mainly another motion, such as a turn, a slide or an approach to the slab.", "top_above_the_reactants_eV": {"rev-vdW-DF2": 0.33, "r²SCAN+rVV10": 0.35, "optB88-vdW": 0.33, "RPBE": 0.35, "range": "0.02 eV, 6% of their mean size (0.02 eV without RPBE)"}, "reaction_energy_eV": {"rev-vdW-DF2": -1.35, "r²SCAN+rVV10": -1.37, "optB88-vdW": -1.42, "RPBE": -1.17, "range": "0.25 eV, 19% of their mean size (0.07 eV without RPBE)", "signs": "agree"}, "rates": {"about": "By transition-state theory, at kT/h over the highest in free energy of the top and the two sides, with no tunnelling, diffusion or count of equivalent paths. Where two fragments meet, a constant is per site, and is to be multiplied by both coverages. The adsorbate's atoms vibrate harmonically on a rigid slab, with imaginary modes and those under 50 cm⁻¹ raised to that, which understates the entropy of what is loosely bound.", "°C": [200, 300, 400], "forward": {"rev-vdW-DF2_zero_point_change_to_the_top_eV": -0.04, "rev-vdW-DF2_prefactor_over_the_top_at_300_°C_per_s": "6.9e+12", "log10_rate_constant_per_s": {"rev-vdW-DF2": [9.8, 10.3, 10.8], "r²SCAN+rVV10": [9.5, 10.1, 10.6], "optB88-vdW": [9.7, 10.3, 10.7], "RPBE": [9.5, 10.2, 10.6], "range": [0.3, 0.2, 0.2], "range_without_RPBE": [0.3, 0.2, 0.2]}}, "backward": {"rev-vdW-DF2_zero_point_change_to_the_top_eV": 0.02, "rev-vdW-DF2_prefactor_over_the_top_at_300_°C_per_s": "1.7e+13", "log10_rate_constant_per_s": {"rev-vdW-DF2": [-4.9, -1.7, 0.5], "r²SCAN+rVV10": [-5.4, -2.1, 0.2], "optB88-vdW": [-5.6, -2.3, 0.0], "RPBE": [-3.2, -0.3, 1.7], "range": [2.4, 2.0, 1.7], "range_without_RPBE": [0.7, 0.6, 0.5]}}}, "in_rev-vdW-DF2": {"apart": {"COOH*": "O to 1 Sc; C to 1 Sc", "CO*": "C to 2 Sc; O to 1 Sc", "OH*": "O to 2 Sc"}, "along_the_path": {"before": {"eV_against_the_top_on_the_structures_mesh": -0.33, "parting_C2–O3_Å": 1.35, "bonded": "O to 1 Sc; C to 1 Sc"}, "top": {"eV_against_the_top_on_the_structures_mesh": 0.0, "parting_C2–O3_Å": 1.45, "bonded": "C to 2 Sc; O to 1 Sc"}, "after": {"eV_against_the_top_on_the_structures_mesh": -1.45, "parting_C2–O3_Å": 4.31, "bonded": "O to 1 Sc (×2); C to 2 Sc"}}, "at_the_top": {"bonds_to_the_slab_Å": {"C2–Sc(s)": [2.29, 2.77], "O3–Sc(s)": [2.25]}, "own_bonds_Å": {"O1–C2": 1.22, "C2–O3": 1.45, "O3–H4": 0.98}, "bader_charge_e": -0.79, "bader_charges_e": {"O1": -1.18, "C2": 0.96, "O3": -1.12, "H4": 0.56}, "work_function_eV": {"clean": 2.93, "with_it": 3.17}, "d_band_centre_of_the_bonded_atoms_when_clean_eV": 1.38, "largest_move_of_a_slab_atom_Å": 0.17, "wavenumbers_cm-1": "127i 24 99 116 255 307 510 514 751 1111 1633 3488", "structure_Å": "O1 0.00 0.00 2.90; C2 0.55 0.55 1.96; O3 1.52 1.58 2.28; H4 1.58 1.71 3.26; Sc(s) 1.98 2.07 0.14; Sc(s) -0.36 -0.47 0.13"}}, "run_times": ["a search for a fragment's poses with the learned potential PET-MAD (68 atoms): 520 s on 16 vCPUs (Intel Xeon).", "a search for a step's saddles with the learned potential PET-MAD (68 atoms): 1,076 s on 16 vCPUs (AMD EPYC).", "rev-vdW-DF2 search for a saddle and its ends in our DFT code, with the learned potential PET-MAD choosing the steps, 2 runs (68 atoms): 421 to 974 s each on 16 vCPUs (AMD EPYC).", "rev-vdW-DF2 relaxation of a slab in our DFT code (64 atoms): 66 s on 16 vCPUs (Intel Xeon).", "rev-vdW-DF2 single point on a slab in our DFT code, with a search for lower electronic states, 3 runs (64 to 68 atoms): 26 to 242 s each on 16 vCPUs (AMD EPYC, Intel Xeon).", "r²SCAN+rVV10 single point on a slab in our DFT code, with a search for lower electronic states, 2 runs (64 to 68 atoms): 99 to 110 s each on 16 vCPUs (AMD EPYC).", "optB88-vdW single point on a slab in our DFT code, with a search for lower electronic states, 2 runs (64 to 68 atoms): 34 to 81 s each on 16 vCPUs (AMD EPYC, Intel Xeon).", "RPBE single point on a slab in our DFT code, with a search for lower electronic states, 2 runs (64 to 68 atoms): 48 to 88 s each on 16 vCPUs (Intel Xeon).", "searches for saddles and their ends with a learned potential, and not DFT (68 atoms): 41 s on one shared H100.", "rev-vdW-DF2 force constants of an adsorbate by finite differences in our DFT code (68 atoms): 588 s on 16 vCPUs (Intel Xeon)."]}